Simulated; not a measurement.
{"series": "elimination from an adsorbed fragment, as the top layers change (reaction: SiHCl* → Si* + HCl(g); crystal: Si; face: (001)-2×1; cover of the other sites: none; site: neighbouring atoms of two dimers in one row, bridged)", "what_changes": "the top layers", "about": "These values are gathered from the members' own records, and the series may have further members that aren't given here. A pair of members is compared in the methods that have both. The methods disagree on it if two put it in opposite orders, each by more than any stated margin, and it's otherwise too close to tell if one is within that margin. Signs are counted likewise. A percentage is null where the mean size is within the margin. Agreement between methods doesn't show that they're right.", "quantities": [{"quantity": "the largest rise on the whole way from the reactants to the products, any desorption included, in eV", "methods_and_checks": ["Plane-wave PAW DFT on slabs in the DFT code, with no zero-point terms. A learned potential proposed the structures, r²SCAN+rVV10 converged them, and any other method is a single point on those. This sort of step hasn't been checked against measurements. Where 17 of our saddles' energies from the gas were set against experiments, mostly for small molecules on silicon and metals, r²SCAN+rVV10 was off by 0.38 eV on average (70% of their mean size), and too low in 16. On the same structures the error was 0.30 eV (55%) in rev-vdW-DF2, 0.28 eV (51%) in RPBE. RPBE has no dispersion term, so can put a state that dispersion binds, as it does a large adsorbed molecule, far too high. The methods' agreement is therefore also counted without it."], "members": [{"member": "the crystal's own, bridging neighbouring atoms of two dimers in one row (Si and Si)", "note": "Its own record lists a doubt.", "r²SCAN+rVV10": 2.22, "HSE06-D3(BJ)": 2.11, "rev-vdW-DF2": 2.04, "RPBE": 1.64}, {"member": "with its top layer of Ge, bridging neighbouring atoms of two dimers in one row (Ge and Ge)", "note": "Its own record lists a doubt.", "r²SCAN+rVV10": 2.04, "HSE06-D3(BJ)": 2.0, "rev-vdW-DF2": 1.79, "RPBE": 1.59}], "agreement": {"margin": 0.03, "all methods but RPBE": {"on_each_member's_sign": {"agree": 2, "disagree": 0}, "on_each_pair's_order": {"agree": 1, "disagree": 0}}, "all methods": {"on_each_member's_sign": {"agree": 2, "disagree": 0}, "on_each_pair's_order": {"agree": 1, "disagree": 0}}, "HSE06-D3(BJ) against r²SCAN+rVV10": {"on_each_member's_sign": {"agree": 2, "disagree": 0}, "on_each_pair's_order": {"agree": 1, "disagree": 0}, "mean_difference": -0.075, "mean_absolute_difference_as_percent_of_the_mean_size": 3.5, "mean_absolute_difference_in_changes_between_members_as_percent_of_their_mean_size": 38.9}, "rev-vdW-DF2 against r²SCAN+rVV10": {"on_each_member's_sign": {"agree": 2, "disagree": 0}, "on_each_pair's_order": {"agree": 1, "disagree": 0}, "mean_difference": -0.215, "mean_absolute_difference_as_percent_of_the_mean_size": 10.1, "mean_absolute_difference_in_changes_between_members_as_percent_of_their_mean_size": 38.9}, "RPBE against r²SCAN+rVV10": {"on_each_member's_sign": {"agree": 2, "disagree": 0}, "on_each_pair's_order": {"agree": 1, "disagree": 0}, "mean_difference": -0.515, "mean_absolute_difference_as_percent_of_the_mean_size": 24.2, "mean_absolute_difference_in_changes_between_members_as_percent_of_their_mean_size": 72.2}}}, {"quantity": "the reaction energy, in eV", "methods_and_checks": ["Plane-wave PAW DFT on slabs in the DFT code, with no zero-point terms. A learned potential proposed the structures, r²SCAN+rVV10 converged them, and any other method is a single point on those. This sort of step hasn't been checked against measurements. Where 17 of our saddles' energies from the gas were set against experiments, mostly for small molecules on silicon and metals, r²SCAN+rVV10 was off by 0.38 eV on average (70% of their mean size), and too low in 16. On the same structures the error was 0.30 eV (55%) in rev-vdW-DF2, 0.28 eV (51%) in RPBE. RPBE has no dispersion term, so can put a state that dispersion binds, as it does a large adsorbed molecule, far too high. The methods' agreement is therefore also counted without it."], "members": [{"member": "the crystal's own, bridging neighbouring atoms of two dimers in one row (Si and Si)", "note": "Its own record lists a doubt.", "r²SCAN+rVV10": 2.11, "HSE06-D3(BJ)": 2.11, "rev-vdW-DF2": 1.93, "RPBE": 1.62}, {"member": "with its top layer of Ge, bridging neighbouring atoms of two dimers in one row (Ge and Ge)", "note": "Its own record lists a doubt.", "r²SCAN+rVV10": 2.04, "HSE06-D3(BJ)": 2.0, "rev-vdW-DF2": 1.79, "RPBE": 1.59}], "agreement": {"margin": 0.03, "all methods but RPBE": {"on_each_member's_sign": {"agree": 2, "disagree": 0}, "on_each_pair's_order": {"agree": 1, "disagree": 0}}, "all methods": {"on_each_member's_sign": {"agree": 2, "disagree": 0}, "on_each_pair's_order": {"agree": 0, "disagree": 0, "too_close_to_tell": 1}}, "HSE06-D3(BJ) against r²SCAN+rVV10": {"on_each_member's_sign": {"agree": 2, "disagree": 0}, "on_each_pair's_order": {"agree": 1, "disagree": 0}, "mean_difference": -0.02, "mean_absolute_difference_as_percent_of_the_mean_size": 1.0, "mean_absolute_difference_in_changes_between_members_as_percent_of_their_mean_size": 57.1}, "rev-vdW-DF2 against r²SCAN+rVV10": {"on_each_member's_sign": {"agree": 2, "disagree": 0}, "on_each_pair's_order": {"agree": 1, "disagree": 0}, "mean_difference": -0.215, "mean_absolute_difference_as_percent_of_the_mean_size": 10.4, "mean_absolute_difference_in_changes_between_members_as_percent_of_their_mean_size": 100.0}, "RPBE against r²SCAN+rVV10": {"on_each_member's_sign": {"agree": 2, "disagree": 0}, "on_each_pair's_order": {"agree": 0, "disagree": 0, "too_close_to_tell": 1}, "mean_difference": -0.47, "mean_absolute_difference_as_percent_of_the_mean_size": 22.7, "mean_absolute_difference_in_changes_between_members_as_percent_of_their_mean_size": 57.1}}}]}